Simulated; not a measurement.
{"formula": "MgHg3S4", "space_group": "P-43m", "property": "vacancy", "of": {"defect": "Hg vacancy", "charge": 0}, "method": {"name": "r²SCAN+rVV10 supercell, relaxed in a fixed cell", "program": "dft", "known_error": "In 25 pure metals the vacancy's energy was 0.3 eV from the measured one on average and up to 1.1 eV off, and five vacancies other than O's in compounds with a gap were 0.2 to 1.1 eV too low; no alloy or metallic compound was checked, and of magnetic compounds only two oxides, whose O vacancies were 0.3 and 0.9 eV too high."}, "notes": ["Only the neutral defect was calculated, though in a crystal with a gap a charged one may cost less.", "The values leave out spin–orbit coupling.", "The remaining notes are on the crystal's structure and ground state.", "Without spin–orbit coupling, a narrow gap in r²SCAN+rVV10 of a compound of Sb, Te, Hg or Tl can be too wide as well as too narrow."], "values": {"formation_energy_with_its_atom_put_in_its_element_eV": null, "element_as": null, "change_of_net_moment_muB": null}, "structure": {"cell": {"a": 5.83}, "sites": [["Mg", "1a", 0, 0, 0], ["Hg", "3c", 0, 0.5, 0.5], ["S", "4e", 0.2422, 0.2422, 0.2422]], "relaxed_in": "r²SCAN+rVV10", "starting_structure": "a calculated one from the Alexandria database"}, "ground_state": {"method": "r²SCAN+rVV10", "program": "dft", "energy_above_hull_meV_per_atom": 54, "magnetic_order": "none"}, "notes_on_the_results": {"notes": ["Its energy isn't settled. Of the 35 atoms over 5.8 Å away, it moves 2 by more than the 0.5 Å that is allowed. The largest such move is Hg's 0.89 Å, so the supercell may be too small for it, or the crystal unstable. In a supercell of 64 atoms that repeats every 11.7 Å, the calculation gave 2.32 eV for the vacancy, against solid Hg (space group R-3m). A lone vacancy's energy in this crystal may be very different, so nothing here counts as a value. A learned potential (PET-OMat) gave DFT its first guess. Two further starting structures for DFT had a new bond between two of the vacancy's anions. Those gave no clearly lower form."]}, "run_times": {"this_property": ["The learned potential PET-OMat, relaxations of a supercell with a vacancy (63 atoms, 1 defect position): 34 s on 16 vCPUs (Intel Xeon).", "r²SCAN+rVV10 relaxation in a fixed cell, 5 runs (2×2×2 k-mesh): from 25 s (63 atoms, 4 steps) to 73 s (63 atoms, 11 steps) on 16 vCPUs (AMD EPYC), summing to 4.2 min.", "r²SCAN+rVV10 single point, 10 runs (63 atoms): from 21 s (2×2×2 k-mesh) to 72 s (32 k-points) on 16 vCPUs (AMD EPYC), summing to 7.2 min.", "r²SCAN+rVV10 single point (8 atoms, 4×4×4 k-mesh): 5 s on 4 vCPUs (Intel Xeon 6975P-C).", "Together these used 3.2 vCPU-hours.", "Its runs, timed or not, include those on the perfect crystal, but not any shared ones behind its element's energy."]}}